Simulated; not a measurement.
{"formula": "Ca2Pd5Cu2Ag", "space_group": "P4/mbm", "property": "electric field gradients and quadrupole couplings", "method": {"name": "r²SCAN", "program": "our DFT code", "known_error": "In our tests on 74 crystals, 83 quadrupole couplings of various elements lay typically 10% from the measured ones, and within 25% four times in five, though small ones can be far off."}, "notes": ["The gradients are for atoms at rest. Vzz is the tensor's principal value of largest size. A coupling is the size of eQVzz/h, for the isotope's tabulated quadrupole moment Q (Stone, IAEA, INDC(NDS)-0833, 2021). A site's number counts its element's sites in the structure's order."], "caution": "Some of these results are doubtful; see the notes after them.", "structure": {"cell": {"a": 9.359, "c": 3.882}, "sites": [["Ca", "4g", 0.1772, 0.6772, 0], ["Pd", "2c", 0, 0.5, 0.5], ["Pd", "8j", 0.0672, 0.208, 0.5], ["Cu", "4g", 0.3796, 0.8796, 0], ["Ag", "2a", 0, 0, 0]], "relaxed_in": "r²SCAN", "starting_structure": "a calculated one from the Alexandria database"}, "values": {"sites": {"Ca": {"Vzz_1e21_V_per_m2": -1.37, "asymmetry": 0.23, "isotope": "43Ca", "quadrupole_coupling_size_MHz": 1.35, "highest_NQR_line_MHz": 0.287}, "Pd1": {"Vzz_1e21_V_per_m2": -12.2, "asymmetry": 0.08, "isotope": "105Pd", "quadrupole_coupling_size_MHz": 195, "highest_NQR_line_MHz": 58.3}, "Pd2": {"Vzz_1e21_V_per_m2": -9.06, "asymmetry": 0.03, "isotope": "105Pd", "quadrupole_coupling_size_MHz": 145, "highest_NQR_line_MHz": 43.4}, "Cu": {"Vzz_1e21_V_per_m2": -6.71, "asymmetry": 0.31, "Vzz_axis": "along c", "isotope": "63Cu", "quadrupole_coupling_size_MHz": 35.7, "highest_NQR_line_MHz": 18.1}, "Ag": {"Vzz_1e21_V_per_m2": -7.31, "asymmetry": 0.0}}}, "ground_state": {"method": "r²SCAN", "program": "our DFT code", "energy_above_hull_meV_per_atom": 35, "magnetic_order": "none"}, "notes_on_the_results": {"notes": ["By Löwdin's projections, Cu's d orbitals hold 9.77 electrons, and dxy + dx²−y² − (dxz + dyz)/2 − dz² is +0.02, with z along the axis of Vzz. These counts move charge from anions to cations, so they compare only between sites with like neighbours, and to about 0.03 electron. A positive imbalance makes Vzz more positive, but uneven p orbitals, which aren't counted, often outweigh it.", "The gradient at Pd1 and Pd2 is what is left of large parts that cancel. In our repeats of gradients over 0.3 × 10²¹ V/m² that passed our other checks, our DFT code's and VASP's sizes differed by over a quarter at 3 of 36 sites of Pd and 12 of 55 of Pt.", "At Ca, Pd1, Pd2 and Ag, a coarser mesh of k-points may change the gradient by up to a quarter, or by 0.04 × 10²¹ V/m² where it is small."]}, "run_times": {"this_property": ["Our DFT code, r²SCAN single point with electric field gradients, 2 runs (20 atoms): 19 s (252 k-points) and 54 s (550 k-points) on 16 vCPUs (Intel Xeon).", "Our DFT code, r²SCAN single point (20 atoms, 252 k-points): 58 s on 16 vCPUs (Intel Xeon).", "Together these used 35 vCPU-minutes."]}}